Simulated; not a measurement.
{"film": "amorphous In–Al oxide (In:Al = 2:1)", "defect": "an oxygen vacancy", "series": "Oxygen vacancies in amorphous In–Al oxide (In:Al = 2:1), from site to site", "method": "Plane-wave PAW DFT in our DFT code, at the one k-point (¼, ¼, ¼) and at the film's own fixed lattice. r²SCAN found the structures, with the middle of a smooth cutoff at 330 eV in the searches and then at 540 eV. HSE06, DD-PBE0 and HISS are single points at those structures, at 510 eV. DD-PBE0 has 1/ε∞ = 0.284 of exact exchange, by the film's calculated ε∞, and HISS is a double range-separated hybrid. An even number of electrons was relaxed without spin, and then tested for a lower magnetic state in r²SCAN, but in the hybrids only at saddles with a narrow gap. \"HSE06, relaxed\" is no single point, but has each structure converged again in HSE06. At each charge DFT relaxed starting structures about the site, and for a full shell that stayed there a learned potential proposed more. The lowest form at the site was taken, which needn't be the lowest in the cell. Where hops were searched, it then settled, step by step, into any lower minimum that it reaches with its electrons kept, either over less than 0.2 eV or, if that minimum is no hop away, by a way no higher than its lowest hop. Values are for the settled form unless they say otherwise. A vacancy lies at that O site of the perfect film which is left over when all O are matched to those by the least movement, so it can move while trapped electrons stay on some of the same metals. An ionised one often settles at another site, and its main level then includes that move. Annealing, which wasn't done, would let an ionised one find lower sites and the glass close up further about it, and so raise its levels. Where no other start held two electrons, some moved metals or an O by 1 to 3 Å to make room for them, and how fast such a form arises is unknown. A formation energy has the Fermi level at the conduction edge, counts O from ½O₂ and H from ½H₂ at rest, and has Kumagai and Oba's correction for a charge's images. A level (q/q′) is the Fermi level at which those charges tie. Levels are counted from the same method's conduction edge in the perfect cell, with its atoms at rest, so a negative one is in the gap and a positive one in the band. That edge is at Γ, from a 2×2×2 mesh. Electrons that spread over more than a quarter of the atoms are the band's, and give no value. Atoms' shares and charges, lengths and harmonic wavenumbers are r²SCAN's. A free energy adds the ideal gas and three modes for each atom that comes or goes, and no other change in the film's vibrations or edges. To see whether the glass itself had relaxed, each full shell's form was undone, with any missing O put back in the best of up to 25 holes. A form one hop away wasn't, and may include such a gain. It's the end of one of the lowest few hops, and others may end lower. A metal counts as bonded to O and to H within 2.65 and 2.45 Å for In and 2.35 and 2.2 Å for Al. A bond to O is broken or made if it passes that by 0.15 Å on both sides. Coordinates are in Å from the O, the vacant site, the H or the middle of two H.", "film's_making": "The film is modelled by 6 cubic and periodic cells of 150 atoms, with no surface and no hydrogen of their own. They're fully oxidised (In at +3, Al at +3), so no cation dopes them, and they have no carriers. A learned potential cooled each from a melt, at 30 K/ps from 1,900 to 700 K, at no pressure. Its cations began mixed at random, and cells so small can't show whether they would separate. r²SCAN relaxed the cells to zero pressure, though a cube keeps a shear stress, mostly of 1 to 2 GPa, and aged them: it put a vacancy (neutral, and +2) or a proton at each O, or a hydride beside each metal atom, relaxed, undid that and relaxed again, and kept forms that were over 0.04 eV lower with no O–O or metal–metal bond. A wider search can still find lower ones. A sputtered or ALD film isn't made so, and its structure may differ.", "known_errors": "A random sample of defects was repeated, across some tens of amorphous oxides of In or Sn with various other cations. At the same structures, 34 r²SCAN levels differed in VASP by 0.03 eV, and 70 formation energies by 0.05 (root mean squares; 2 and 4% of the gap). From each method's conduction edge, 136 levels lay on average 0.53 eV higher in r²SCAN than in the RPA with G₀W₀'s edge, and 0.38 higher in HSE06 (20 and 14% of G₀W₀'s gap). DD-PBE0's and HISS's differed from the RPA's by 2 and 4% of it (root mean squares), though their gaps are 19 and 23% wider. None of those was a one-electron level, or that of a hydroxyl's own search. The following tests are of the same methods in amorphous In–Ga–Zn oxides, and not in this film. At 34 sites r²SCAN's search was repeated with twice the effort and another seed. Of their 60 forms, 49 kept their energy within 0.05 eV. Seven came out lower, by up to 0.4 eV (about 30% of r²SCAN's gap), and four higher, by up to 0.75. Forms in five compositions were relaxed again in cells eight times as large, in r²SCAN at the lower cutoff and with no new search. Some bare vacancies then gave their electrons to the band, and fell by 0.4 to 1.5 eV (30% of r²SCAN's gap or more), so the small cell can hold forms that a film wouldn't. They were all three neutral ones whose filled level lay within 0.3 eV of the conduction edge, three of 13 from there to 0.7, and seven of nine at +1 within 0.6, but none of 13 deeper forms. With electrons kept at the defect, 39 levels moved by 0.05 eV (root mean square; 4% of that gap), and 81 formation energies by 0.06, but 20 others, in which more than five atoms move over 0.5 Å, by 0.18 (15%). Where the ionised vacancy barely stays at its site, how far it settles depends on the search. ", "lab_check": "Nothing that this method gives for defects in this film has been checked against measurements. Against six measured amorphous oxides with Sn or Mg, HSE06's gaps were on average 31% too narrow, and HISS's and DD-PBE0's 12 and 15% off (root mean squares). What follows is of the same method in oxides of In, Ga and Zn alone. We found no measured thermodynamic level or formation energy of this defect in an amorphous film, so those and their trends with composition are unchecked. In crystalline ZnO, each method makes the vacancy deep, with no stable +1 charge, as is observed. Its filled level's depth there was 32% (1.0 eV) less than its absorption peak's energy in HSE06, which misses our bar of 0.8 eV, and 9 to 11% less in DD-PBE0 and HISS. With no bar set, 53 neutral vacancies' filled levels in amorphous InGaZnO₄ were compared with the mean optical depths of states in two sorts of transistor, which were put down to vacancies only by comparison with DFT. On average HSE06's were 17 and 31% too shallow, DD-PBE0's 36 and 13% too deep, and HISS's within 15%. HSE06's gap of amorphous InGaZnO₄ is 21% under measured ones, and DD-PBE0's and HISS's are 8 to 9% over.", "cell": {"atoms": "In40 Al20 O90", "side_Å": 12.43, "film's_density_g/cm³": 5.73}, "site": "cell 3, site 60 (In4), an O that was chosen at random, apart from its cell's others", "that_O_in_the_perfect_film": {"its_metals_(and_how_many_O_each_has)": "In at 2.17 Å (5 O), In at 2.18 Å (6 O), In at 2.21 Å (5 O), In at 2.25 Å (6 O)", "Bader_charge_e": -1.28, "electron's_potential_energy_over_the_mean_at_O_eV": -0.42, "atoms_within_3.5_Å_xyz": "O 0.00 0.00 0.00; In -2.07 0.21 -0.60; In -0.53 0.18 2.10; In 1.44 -1.56 -0.60; In 1.18 1.54 -1.12; O -1.94 1.65 0.96; O 1.64 -0.26 -2.26; O 2.61 1.23 0.40; O -2.52 -1.07 1.44; O -0.07 -3.03 -0.66; O 2.65 -1.34 1.09; O -0.06 -1.79 2.72; O -1.07 -1.23 -2.91; O 0.01 1.66 -2.93; O 0.59 3.36 0.12; O 0.40 1.92 2.84"}, "cell's_gap_eV": {"r²SCAN": 1.65, "HSE06": 2.64, "DD-PBE0": 3.66, "HISS": 3.54, "HSE06, relaxed": 2.7}, "calculated_static_permittivity_in_the_correction": 13.7, "charges": [{"charge": "+2", "starting_structures": "29, of which 12 went to another place or bonding", "film's_change": {"furthest_move": "In by 1.44 Å", "move_over_0.5_Å": "4 In and 6 O", "bonds_broken": "4 In–O and 2 Al–O", "bonds_made": "7 In–O and 1 Al–O"}, "atoms_within_3.5_Å_xyz": "O -1.25 1.73 -0.17; In 0.81 1.77 -0.96; O 1.15 -0.11 -1.85; In 1.65 -1.61 -0.60; O 2.40 1.21 0.42; In -2.74 0.58 -0.91; O 0.06 -2.95 -0.55; O -2.65 -1.09 1.32; O 2.67 -1.36 1.15; O 0.00 -1.80 2.76; O -1.19 -1.17 -2.84; O 0.30 2.00 2.64; Al 0.18 -0.11 -3.40; In -0.01 0.13 3.48; O -0.10 1.80 -2.98", "formation_energy_eV": {"r²SCAN": 2.95, "HSE06": 2.99, "DD-PBE0": 3.88, "HISS": 3.88, "HSE06, relaxed": 3.06}, "of_which_the_images'_correction_in_r²SCAN_eV": 0.29}, {"charge": "+1", "starting_structures": "4, of which 3 gave electrons to the conduction band", "trapped_electrons": {"of_the_highest_filled_level": "In with 3 O has 31% (and gains 0.48 e), In with 5 O has 8% (and gains 0.13 e)", "closest_of_those_metals": "In–In at 3.37 Å, against 3.77 in the perfect film"}, "film's_change": {"furthest_move": "O by 1.47 Å", "move_over_0.5_Å": "5 O and 2 In", "bonds_broken": "4 In–O", "bonds_made": "4 In–O"}, "trapped_electrons'_Kohn–Sham_level_eV": {"r²SCAN": -0.77, "HSE06": -1.24, "DD-PBE0": -2.15, "HISS": -1.75, "HSE06, relaxed": -1.22}, "formation_energy_eV": {"r²SCAN": 4.61, "HSE06": 4.45, "DD-PBE0": 4.92, "HISS": 5.09, "HSE06, relaxed": 4.48}, "of_which_the_images'_correction_in_r²SCAN_eV": 0.1}, {"charge": "0", "starting_structures": "35, of which 11 gave electrons to the conduction band", "trapped_electrons": {"of_the_highest_filled_level": "In with 4 O has 28% (and gains 0.83 e), In with 4 O has 8% (and gains 0.19 e)", "closest_of_those_metals": "In–In at 3.12 Å, against 3.77 in the perfect film"}, "film's_change": {"furthest_move": "In by 1.00 Å", "move_over_0.5_Å": "2 In", "bonds_broken": "2 In–O", "bonds_made": "1 In–O and 1 Al–O"}, "atoms_within_3.5_Å_xyz": "In -0.32 0.03 1.42; In 1.47 -1.57 -0.57; In 1.14 1.64 -1.15; O 1.48 -0.20 -2.14; O -1.92 1.64 0.74; O 2.57 1.23 0.39; O -0.03 -3.02 -0.67; In -2.91 0.73 -0.78; O -2.53 -1.05 1.47; O 0.28 1.78 2.64; O 2.72 -1.36 1.10; O -0.06 -1.80 2.70; O -0.13 1.62 -2.89; O -1.11 -1.26 -2.97; O 0.55 3.39 0.09", "trapped_electrons'_Kohn–Sham_level_eV": {"r²SCAN": -0.66, "HSE06": -1.15, "DD-PBE0": -2.03, "HISS": -1.57, "HSE06, relaxed": -1.26}, "formation_energy_eV": {"r²SCAN": 3.95, "HSE06": 3.66, "DD-PBE0": 3.74, "HISS": 4.1, "HSE06, relaxed": 3.63}}], "level_(+2/0)_from_the_conduction_edge_eV": {"r²SCAN": 0.5, "HSE06": 0.34, "DD-PBE0": -0.07, "HISS": 0.11, "HSE06, relaxed": 0.29}, "stable_charge_at_the_conduction_edge,_before_any_hop": {"r²SCAN": "+2", "HSE06": "+2", "DD-PBE0": "0", "HISS": "+2", "HSE06, relaxed": "+2"}, "those_methods_agree_on_it": false, "levels_with_every_charge_at_the_chosen_site_eV": {"(+2/+1)": {"r²SCAN": 1.66, "HSE06": 1.46, "DD-PBE0": 1.05, "HISS": 1.22, "HSE06, relaxed": 1.42}, "(+1/0)": {"r²SCAN": -0.66, "HSE06": -0.79, "DD-PBE0": -1.18, "HISS": -0.99, "HSE06, relaxed": -0.85}}, "correlation_energy_U_there,_the_second_electron's_level_less_the_first's_eV": {"r²SCAN": -2.32, "HSE06": -2.25, "DD-PBE0": -2.23, "HISS": -2.21, "HSE06, relaxed": -2.27}, "notes": ["At charge +2, the film doesn't go back once the defect is undone, but in r²SCAN stays 0.72 eV over where it began.", "At charge 0, r²SCAN's search found a way under 0.2 eV high on which it gives electrons to the conduction band."], "note_on_the_runs": "A run of rough relaxations has up to four, with the time of all and the steps of the longest.", "run_times": ["rough r²SCAN relaxations of a search, in our DFT code, 30 runs (149 to 150 atoms): 43 to 971 s each on 4 vCPUs (AMD EPYC, Intel Xeon).", "relaxations with a learned potential, and not DFT, 2 runs (149 atoms): 3 s each on one shared H100.", "r²SCAN relaxation and single point, in our DFT code, 5 runs (149 to 150 atoms): 117 to 424 s each on 8 vCPUs (AMD EPYC, Intel Xeon).", "single points in HSE06, DD-PBE0, HISS, with the search for lower states, in our DFT code, 4 runs (149 to 150 atoms): 478 to 3,376 s each on 16 vCPUs (AMD EPYC, Intel Xeon).", "HSE06 relaxation and single point, in our DFT code, 4 runs (149 to 150 atoms): 270 to 1,320 s each on 16 vCPUs (AMD EPYC, Intel Xeon).", "the molecule O₂ in each method, in our DFT code (2 atoms): 44 s on one H200.", "r²SCAN force constants by finite differences, in our DFT code (150 atoms): 272 s on 8 vCPUs (Intel Xeon).", "single points in r²SCAN, HSE06, DD-PBE0, HISS, with the search for lower states, in our DFT code (150 atoms): 4,718 s on 32 vCPUs (Intel Xeon).", "single points in HSE06, with the search for lower states, in our DFT code (150 atoms): 31 s on one H100."]}